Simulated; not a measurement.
{"material": "Hf0.5Zr0.5O2 with Be on 3.12% of the cation sites and compensating vacancies on 1.56% of the O sites, as a (001) film at -2% biaxial strain", "series": ["Hf0.5Zr0.5O2 with 1 X on cation sites and 1 anion vacancy, in a cell of 32 formula units, as a (001) film at -2% strain: the element X changes", "Hf0.5Zr0.5O2 with 1 Be on cation sites and 1 anion vacancy, in a cell of 32 formula units, as a (001) film: the strain changes", "Fluorite oxides with 1 Be on cation sites and 1 anion vacancy, in a cell of 32 formula units, as a (001) film at -2% strain: the host changes"], "method": "Plane-wave PAW DFT in our DFT code, with static nuclei, in a neutral periodic cell of 32 formula units, Zr16Hf15BeO63. Structures were searched with the learned potential PET-MAD, which also proposed the steps, and relaxed on r²SCAN+rVV10's forces at the k-point (¼, ¼, ¼). Values in r²SCAN, PBEsol and LDA are each relaxed again in that functional, on its own lattice, and HSE06's are single points on the r²SCAN+rVV10 structures. Energies, gaps and charges are taken on four k-points that include Γ, after a search for lower electronic states, which also tries spin in the main method, and in the others if the gap is narrow. A gap is between the last filled and the first empty level there, a defect's included. The smooth cutoff is centred at 570 eV, or 510 eV in HSE06. The film is a bulk cell with no surfaces, whose plane is held at this strain from the same composition's stress-free polar phase (positive is tensile). It can stretch and shear out of that plane. The polar phase's long axis is a, its polar and spacer layers alternate along b, and its polar axis is c. Space groups are those of the pure oxides. The starting state was tested for a plateau by relaxing its atoms further, towards 0.001 eV/Å, and then its cell if they moved, and any fall of over 0.5 meV per formula unit was kept. The reversed states and any minimum on a route weren't tested so. The cations are in one fixed quasi-random arrangement. Coordinations are Hoppe's effective ones, with their weighted bond lengths. The dopants' and vacancies' sites aren't searched again in the reversed state, so it can differ in energy. Uniform reversal is a climbing elastic band on which the rows of anions along c are held in step, as is the ions' net shift along a and b. The atoms are otherwise free. A barrier is its top over the starting state. That top wasn't tested for a second unstable direction, so a lower way may lie beside it. The polarisation is half the charge that a reversal moves along c, by Berry phases. Those phases, and the images' and the reversed state's energies, are at (¼, ¼, ¼). The steepest slope is the field along c at which the band's own path would run downhill throughout. Nothing is relaxed in a field, so it only estimates the intrinsic coercive field. Real films switch by nuclei and moving walls, at lower fields. The free path holds no atoms, and its barrier depends on the cell's size. It was searched with PET-MAD, on which its way between the saddles rests. The other methods have only the saddle that is highest in the main one.", "known_errors": ["The checks against measurements give mean differences, for r²SCAN+rVV10 unless another method is named. Our marks were set beforehand. A value's is in brackets, and changes between compositions or stresses have to be within 50% of their size, with 80% going the right way.", "The polarisation by the tetragonal route, against spontaneous ones inferred from Y-doped HfO2 films: 12% off on 3 values (mark 20%). This met our marks.", "That polarisation, against √3 times the remanent one of (111) HfO2 films with Ce, Y or Zr: 2.1 times as large on 5 values (mark 20%); the changes are 46% off; 2 of 2 go the right way. This missed our marks. A remanent value counts only the part of a film that is polar and switches.", "The steepest slope of a uniform reversal's energy against its polarisation, on the route where it's least, against the coercive fields along c of (111) HfO2 films with Ce, Y or Zr: 7.7 times as large on 5 values (mark 50%). This missed our marks. Films switch by nuclei and moving walls.", "Barriers have no measured values. Other dopants weren't checked, nor the effects of vacancies or strain.", "VASP's r²SCAN+rVV10 differs by 4% on 22 barriers (of 74 meV per formula unit on average).", "In undoped crystals, on 24 barriers (of 106 meV per formula unit on average), the differences from the RPA are 5% for r²SCAN+rVV10, 7% for r²SCAN, 5% for PBEsol, 9% for LDA and 12% for HSE06.", "The free path is searched twice, the second time harder, and the lower sound one is kept. ", "Our DFT code warns that the Berry phases' mesh is coarse, but 2×2×4 k-points changed 15 polarisations by 0.3% at most.", "Another quasi-random arrangement of the dopants changed 48 uniform barriers by 11% on average, and 37 meV per formula unit at most."], "starting_state": {"r²SCAN+rVV10": {"a_b_c_A": [5.139, 4.937, 5.146], "angles_deg": [90.0, 90.1, 90.0], "volume_per_cation_site_A3": 32.65, "by_element": {"Be": {"coordination": 3.0, "bond_A": 1.563, "bader_charge_e": 1.76}, "Hf": {"coordination": 6.7, "bond_A": 2.112, "bader_charge_e": 2.72}, "Zr": {"coordination": 6.7, "bond_A": 2.127, "bader_charge_e": 2.68}, "O": {"coordination": 3.3, "bond_A": 2.091, "bader_charge_e": -1.36}}, "mean_anion_shifts_from_fluorite_A": {"tetragonal_along_a": 0.332, "polar_along_c": 0.251, "antipolar_along_c": 0.289}, "mean_stress_in_the_plane_GPa": -9.6}, "gap_eV": {"r²SCAN+rVV10": 4.31, "HSE06": 5.48}}, "uniform_reversal": {"by the tetragonal structure": {"motion": "The threefold oxygens go back through their fluorite sites, and the same layers end polar.", "barrier_meV_per_formula_unit": {"r²SCAN+rVV10": 43.6, "r²SCAN": 45.1, "PBEsol": 39.1, "HSE06": 40.7}, "polarisation_uC_per_cm2": {"r²SCAN+rVV10": 50.6, "r²SCAN": 49.5, "PBEsol": 51.1, "LDA": 51.8}, "steepest_slope_as_a_field_there_and_back_MV_per_cm": {"r²SCAN+rVV10": [13.8, 8.2], "r²SCAN": [14.5, 8.5], "PBEsol": [12.6, 7.6], "LDA": [11.1, 9.3]}, "reversed_state's_energy_meV_per_formula_unit": {"r²SCAN+rVV10": 17.1, "r²SCAN": 18.1, "PBEsol": 15.9, "LDA": 14.2}, "r²SCAN+rVV10": {"tetragonal_minimum": "yes", "anions'_mean_travel_against_the_cations_A": 0.506, "effective_charge_of_an_anion_over_that_travel_e": -2.07, "images": {"charge_switched_uC_per_cm2": [0.0, 6.8, 14.9, 23.6, 31.1, 40.6, 52.2, 63.1, 73.0, 81.5, 90.1, 95.7, 101.3], "energy_meV_per_formula_unit": [0.0, 9.3, 31.6, 43.4, 37.9, 23.2, 13.1, 20.6, 31.6, 35.0, 30.9, 22.6, 17.1], "largest_force_left_eV_per_A": 0.04}}, "top": {"r²SCAN+rVV10": {"a_b_c_A": [5.139, 4.937, 5.134], "angles_deg": [89.8, 90.5, 90.0], "volume_per_cation_site_A3": 32.57, "by_element": {"Be": {"coordination": 3.7, "bond_A": 1.681, "bader_charge_e": 1.77}, "Hf": {"coordination": 6.5, "bond_A": 2.108, "bader_charge_e": 2.73}, "Zr": {"coordination": 6.5, "bond_A": 2.123, "bader_charge_e": 2.69}, "O": {"coordination": 3.2, "bond_A": 2.095, "bader_charge_e": -1.36}}, "mean_anion_shifts_from_fluorite_A": {"tetragonal_along_a": 0.289, "polar_along_c": 0.125, "antipolar_along_c": 0.11}, "mean_stress_in_the_plane_GPa": -10.0}, "gap_eV": {"r²SCAN+rVV10": 4.53, "HSE06": 5.71}}}, "with the layers changing roles": {"motion": "The spacer layers turn polar as the polar ones turn into spacers. Halfway is the Pbcn structure, or the tetragonal one where the antipolar shift vanishes.", "barrier_meV_per_formula_unit": {"r²SCAN+rVV10": 57.9, "r²SCAN": 58.3, "PBEsol": 52.8, "LDA": 48.0, "HSE06": 54.1}, "polarisation_uC_per_cm2": {"r²SCAN+rVV10": 53.6, "r²SCAN": 52.0, "PBEsol": 53.5, "LDA": 54.6}, "steepest_slope_as_a_field_there_and_back_MV_per_cm": {"r²SCAN+rVV10": [11.7, 11.5], "r²SCAN": [11.6, 11.2], "PBEsol": [10.8, 10.6], "LDA": [10.1, 10.0]}, "reversed_state's_energy_meV_per_formula_unit": {"r²SCAN+rVV10": 13.1, "r²SCAN": 13.1, "PBEsol": 13.5, "LDA": 14.6}, "antipolar_shift_near_halfway_A": {"r²SCAN+rVV10": 0.03, "r²SCAN": 0.03, "PBEsol": 0.03, "LDA": 0.03}, "r²SCAN+rVV10": {"anions'_mean_travel_against_the_cations_A": 0.531, "effective_charge_of_an_anion_over_that_travel_e": -2.09, "images": {"charge_switched_uC_per_cm2": [0.0, 9.0, 17.3, 25.5, 34.2, 43.9, 54.8, 64.6, 76.7, 83.8, 91.7, 99.4, 107.2], "energy_meV_per_formula_unit": [0.0, 11.9, 31.3, 43.9, 45.1, 38.2, 34.7, 49.0, 57.8, 53.5, 39.6, 21.9, 13.1], "largest_force_left_eV_per_A": 0.04}}, "top": {"r²SCAN+rVV10": {"a_b_c_A": [5.139, 4.937, 5.131], "angles_deg": [90.3, 89.1, 90.0], "volume_per_cation_site_A3": 32.54, "by_element": {"Be": {"coordination": 3.0, "bond_A": 1.574, "bader_charge_e": 1.76}, "Hf": {"coordination": 6.5, "bond_A": 2.109, "bader_charge_e": 2.73}, "Zr": {"coordination": 6.6, "bond_A": 2.127, "bader_charge_e": 2.69}, "O": {"coordination": 3.2, "bond_A": 2.094, "bader_charge_e": -1.36}}, "mean_anion_shifts_from_fluorite_A": {"tetragonal_along_a": 0.274, "polar_along_c": -0.12, "antipolar_along_c": 0.103}, "mean_stress_in_the_plane_GPa": -10.6}, "gap_eV": {"r²SCAN+rVV10": 4.49, "HSE06": 5.66}}}, "across the cation planes": {"motion": "The threefold oxygens go on through a plane of cations, by the Pbcm structure. That moves charge the opposite way to the other two routes.", "barrier_meV_per_formula_unit": {"r²SCAN+rVV10": 121.9, "r²SCAN": 132.7, "PBEsol": 120.5, "LDA": 118.2, "HSE06": 144.6}, "polarisation_uC_per_cm2": {"r²SCAN+rVV10": 65.0, "r²SCAN": 65.9, "PBEsol": 65.1, "LDA": 65.8}, "steepest_slope_as_a_field_there_and_back_MV_per_cm": {"r²SCAN+rVV10": [15.6, 17.3], "r²SCAN": [16.8, 17.7], "PBEsol": [17.6, 17.9], "LDA": [17.4, 18.9]}, "reversed_state's_energy_meV_per_formula_unit": {"r²SCAN+rVV10": 5.4, "r²SCAN": 7.0, "PBEsol": 4.6, "LDA": 3.6}, "r²SCAN+rVV10": {"anions'_mean_travel_against_the_cations_A": 0.696, "effective_charge_of_an_anion_over_that_travel_e": -1.93, "images": {"charge_switched_uC_per_cm2": [0.0, 5.0, 11.0, 24.7, 45.4, 75.8, 87.6, 99.7, 111.5, 122.2, 130.0], "energy_meV_per_formula_unit": [0.0, 7.1, 17.8, 46.7, 105.9, 121.9, 113.4, 84.7, 43.9, 13.8, 5.4], "largest_force_left_eV_per_A": 0.07}}, "top": {"r²SCAN+rVV10": {"a_b_c_A": [5.139, 4.937, 5.099], "angles_deg": [89.7, 89.9, 90.0], "volume_per_cation_site_A3": 32.34, "by_element": {"Be": {"coordination": 3.0, "bond_A": 1.58, "bader_charge_e": 1.76}, "Hf": {"coordination": 6.3, "bond_A": 2.108, "bader_charge_e": 2.71}, "Zr": {"coordination": 6.3, "bond_A": 2.122, "bader_charge_e": 2.67}, "O": {"coordination": 3.0, "bond_A": 2.082, "bader_charge_e": -1.35}}, "mean_anion_shifts_from_fluorite_A": {"tetragonal_along_a": 0.371, "polar_along_c": 0.655, "antipolar_along_c": 0.65}, "mean_stress_in_the_plane_GPa": -5.6}, "gap_eV": {"r²SCAN+rVV10": 4.05, "HSE06": 5.24}}}}, "easiest_uniform_route": {"r²SCAN+rVV10": "by the tetragonal structure", "r²SCAN": "by the tetragonal structure", "PBEsol": "by the tetragonal structure", "HSE06": "by the tetragonal structure"}, "lowest_free_path_found": {"search": "PET-MAD relaxed 14 paths, towards 3 reversed states. The one that was kept, by its r²SCAN+rVV10 top, began as the route by the tetragonal structure, taken as a moving front. It has 4 high summits in PET-MAD, of which r²SCAN+rVV10 refined 1.", "barrier_meV_per_formula_unit": {"r²SCAN+rVV10": 28.2, "r²SCAN": 29.2, "PBEsol": 25.3, "LDA": 20.6, "HSE06": 27.5}, "r²SCAN+rVV10": {"barrier_eV_per_cell": 0.9, "barrier_over_the_lowest_uniform_one": 0.65, "rows_of_oxygen_at_the_top": {"under a fifth of the way": 0, "on their way": 4, "over four fifths of the way": 4}}, "top": {"r²SCAN+rVV10": {"a_b_c_A": [5.139, 4.937, 5.138], "angles_deg": [89.9, 89.6, 90.0], "volume_per_cation_site_A3": 32.59, "by_element": {"Be": {"coordination": 3.9, "bond_A": 1.678, "bader_charge_e": 1.77}, "Hf": {"coordination": 6.5, "bond_A": 2.109, "bader_charge_e": 2.73}, "Zr": {"coordination": 6.6, "bond_A": 2.127, "bader_charge_e": 2.69}, "O": {"coordination": 3.2, "bond_A": 2.097, "bader_charge_e": -1.36}}, "mean_anion_shifts_from_fluorite_A": {"tetragonal_along_a": 0.294, "polar_along_c": -0.158, "antipolar_along_c": -0.131}, "mean_stress_in_the_plane_GPa": -9.3}, "gap_eV": {"r²SCAN+rVV10": 4.33, "HSE06": 5.48}}}, "changes": {"from": "Hf0.5Zr0.5O2 with Be on 3.12% of the cation sites and compensating vacancies on 1.56% of the O sites, as a (001) film at 0% biaxial strain", "the barrier to uniform reversal by the tetragonal structure, in meV per formula unit": {"r²SCAN+rVV10": 2.9, "r²SCAN": 4.2, "PBEsol": 0.2, "HSE06": -0.6, "methods_agree_on_the_sign": "no"}, "the barrier to uniform reversal with the layers changing roles, in meV per formula unit": {"r²SCAN+rVV10": 8.2, "LDA": 2.6, "HSE06": 6.8, "methods_agree_on_the_sign": "yes among these, but there is no value in r²SCAN and PBEsol", "note": "The other case's record lists a doubt on this."}, "the barrier to uniform reversal across the cation planes, in meV per formula unit": {"r²SCAN+rVV10": -23.9, "r²SCAN": -25.3, "PBEsol": -26.7, "LDA": -25.8, "HSE06": -30.2, "methods_agree_on_the_sign": "yes"}, "the barrier on the lowest free path found, in meV per formula unit": {"r²SCAN+rVV10": -0.9, "r²SCAN": 0.7, "PBEsol": -1.8, "LDA": -5.2, "HSE06": -1.5, "methods_agree_on_the_sign": "too close to tell"}, "the polarisation that reverses by the tetragonal structure, in μC/cm²": {"r²SCAN+rVV10": 5.1, "r²SCAN": 5.7, "PBEsol": 4.9, "LDA": 4.0, "methods_agree_on_the_sign": "yes"}, "the polarisation that reverses across the cation planes, in μC/cm²": {"r²SCAN+rVV10": -6.3, "r²SCAN": -6.5, "PBEsol": -5.9, "LDA": -5.2, "methods_agree_on_the_sign": "yes"}}, "r²SCAN+rVV10_structure_at_the_top_by_the_tetragonal_structure": {"cell_A": [[10.279, 0.0, 0.0], [0.0, 9.874, 0.0], [-0.094, 0.041, 10.268]], "fractional_positions": {"Be": "0.0387 0.0482 0.0669", "Hf": "0.0102 0.0113 0.5059; 0.9945 0.2403 0.7712; 0.0122 0.5054 0.5028; 0.9924 0.7554 0.2502; 0.2605 0.2415 0.5068; 0.2594 0.7466 0.5046; 0.4878 0.2458 0.2549; 0.4876 0.2480 0.7514; 0.5035 0.5011 0.0049; 0.5104 0.5072 0.5051; 0.4868 0.7400 0.2546; 0.7402 0.0131 0.7521; 0.7559 0.2443 0.0016; 0.7604 0.2482 0.5062; 0.7433 0.7431 0.0202", "Zr": "0.9898 0.2456 0.2563; 0.0011 0.5031 0.0107; 0.0047 0.7420 0.7496; 0.2436 0.0004 0.2552; 0.2335 0.9963 0.7627; 0.2564 0.2363 0.0032; 0.2392 0.5054 0.2563; 0.2370 0.4942 0.7593; 0.2514 0.7452 0.0015; 0.5123 0.0040 0.0030; 0.5101 0.0070 0.5039; 0.4888 0.7435 0.7526; 0.7450 0.0057 0.2554; 0.7448 0.5003 0.2592; 0.7466 0.5039 0.7599; 0.7634 0.7469 0.5092", "O": "0.1450 0.1465 0.1458; 0.1108 0.1422 0.3899; 0.1430 0.1401 0.6445; 0.0999 0.1133 0.9070; 0.0833 0.4008 0.1637; 0.1692 0.3980 0.4160; 0.0787 0.3941 0.6606; 0.1495 0.3702 0.9015; 0.1372 0.6443 0.1340; 0.1099 0.6413 0.3819; 0.1456 0.6361 0.6333; 0.1048 0.6143 0.8814; 0.0821 0.9086 0.1450; 0.1665 0.8951 0.4047; 0.0902 0.8903 0.6436; 0.1424 0.8582 0.8800; 0.3962 0.1084 0.1338; 0.3598 0.1146 0.3835; 0.3928 0.1140 0.6325; 0.3571 0.1123 0.8820; 0.3318 0.3532 0.1598; 0.4174 0.3559 0.4109; 0.3339 0.3549 0.6575; 0.4052 0.3595 0.9036; 0.3883 0.6077 0.1349; 0.3606 0.6148 0.3846; 0.3925 0.6115 0.6326; 0.3545 0.6139 0.8845; 0.3341 0.8518 0.1567; 0.4173 0.8575 0.4050; 0.3370 0.8578 0.6556; 0.4108 0.8601 0.9058; 0.6465 0.1325 0.1286; 0.6105 0.1396 0.3780; 0.6404 0.1430 0.6283; 0.6041 0.1381 0.8787; 0.5859 0.3856 0.1518; 0.6639 0.3955 0.4076; 0.5849 0.3977 0.6579; 0.6570 0.3940 0.9051; 0.6352 0.6292 0.1415; 0.6107 0.6429 0.3892; 0.6454 0.6405 0.6399; 0.6032 0.6412 0.8938; 0.5883 0.8835 0.1535; 0.6723 0.9010 0.4145; 0.5868 0.8973 0.6624; 0.6867 0.9026 0.9146; 0.9043 0.1100 0.1312; 0.8609 0.1184 0.3864; 0.8943 0.1134 0.6367; 0.8513 0.1278 0.8768; 0.8387 0.3592 0.1494; 0.9105 0.3657 0.4022; 0.8335 0.3566 0.6574; 0.8995 0.3787 0.8955; 0.8873 0.6182 0.1282; 0.8611 0.6217 0.3762; 0.8961 0.6133 0.6267; 0.8581 0.6555 0.8794; 0.8338 0.8534 0.1636; 0.9200 0.8609 0.4118; 0.8421 0.8562 0.6787"}}, "run_times": ["tighter r²SCAN+rVV10 relaxations of the phases in our DFT code, 6 runs (95 atoms): 58 to 95 s each on 8 vCPUs (AMD EPYC, AMD EPYC 9755).", "one route's r²SCAN+rVV10 relaxations and elastic bands in our DFT code, with starts and steps from PET-MAD, 3 runs (95 atoms): 928 to 1,176 s each on 8 vCPUs (AMD EPYC 9755).", "a search for paths with PET-MAD, and its r²SCAN+rVV10 saddles in our DFT code, 2 runs (95 atoms): 1,172 to 2,202 s each on 16 vCPUs (AMD EPYC 9755, Intel Xeon 6975P-C).", "r²SCAN+rVV10 single points in our DFT code, with a search for lower electronic states and Bader charges (95 atoms): 2,350 s on 8 vCPUs (AMD EPYC 9755).", "the phases, bands and saddle relaxed again in r²SCAN, in our DFT code, with steps from PET-MAD (95 atoms): 2,287 s on 8 vCPUs (AMD EPYC 9755).", "tighter r²SCAN relaxations of the phases in our DFT code (95 atoms): 359 s on 8 vCPUs (AMD EPYC 9755).", "r²SCAN single points in our DFT code, with a search for lower electronic states (95 atoms): 864 s on 8 vCPUs (AMD EPYC 9755).", "the phases, bands and saddle relaxed again in PBEsol, in our DFT code, with steps from PET-MAD (95 atoms): 1,757 s on 8 vCPUs (AMD EPYC 9755).", "tighter PBEsol relaxations of the phases in our DFT code (95 atoms): 241 s on 8 vCPUs (AMD EPYC 9755).", "PBEsol single points in our DFT code, with a search for lower electronic states (95 atoms): 260 s on 8 vCPUs (AMD EPYC 9755).", "the phases, bands and saddle relaxed again in LDA, in our DFT code, with steps from PET-MAD (95 atoms): 2,613 s on 8 vCPUs (AMD EPYC 9755).", "tighter LDA relaxations of the phases in our DFT code (95 atoms): 187 s on 8 vCPUs (AMD EPYC 9755).", "LDA single points in our DFT code, with a search for lower electronic states (95 atoms): 200 s on 8 vCPUs (AMD EPYC 9755).", "HSE06 single points in our DFT code, with a search for lower electronic states (95 atoms): 89 s on one H100.", "r²SCAN+rVV10 single points in our DFT code, with a search for lower electronic states and Berry phases (95 atoms): 2,510 s on 8 vCPUs (AMD EPYC 9755).", "r²SCAN single points in our DFT code, with a search for lower electronic states and Berry phases (95 atoms): 2,866 s on 8 vCPUs (AMD EPYC 9755).", "PBEsol single points in our DFT code, with a search for lower electronic states and Berry phases (95 atoms): 589 s on 8 vCPUs (AMD EPYC 9755).", "LDA single points in our DFT code, with a search for lower electronic states and Berry phases (95 atoms): 857 s on 8 vCPUs (AMD EPYC 9755)."]}